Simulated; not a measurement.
{"formula": "Rb2CrF6", "space_group": "Fm-3m", "property": "Bader charges", "method": {"name": "r²SCAN+U (U = 1 eV on Cr), with Bader's analysis of the density", "program": "our DFT code", "known_error": "In our tests on over 100 crystals, our DFT code's and VASP's mean charges of an element differed by 0.01 e in the median, and by about 0.3 e at most, in perchlorates, where our DFT code's match a calculation with all the electrons."}, "notes": ["A Bader charge is not an oxidation state: in a salt it's usually smaller, and in an alloy it also counts how the atoms share the space.", "Our own script averages the atoms' charges, and gives any maximum of the density on a bond between two like atoms of a non-metal or metalloid to those atoms.", "The remaining notes are on the crystal's structure and ground state.", "A real form can lie above another if it is made at high pressure or temperature. DFT can also misrank two forms, as r²SCAN puts rutile above anatase, and hcp Co above bcc.", "In our tests on five chlorides and bromides, the gap in r²SCAN with a U was up to 1.5 eV too narrow. We have tested no fluoride, whose gap may be several eV too narrow.", "r²SCAN+U can choose the wrong magnetic order, or give one to a crystal that really has none."], "caution": "The crystal's structure or ground state is in some doubt; see the notes after the results.", "structure": {"cell": {"a": 8.49}, "sites": [["Rb", "8c", 0.25, 0.25, 0.25], ["Cr", "4a", 0, 0, 0], ["F", "24e", 0.2153, 0, 0]], "relaxed_in": "r²SCAN+U (U = 1 eV on Cr)", "starting_structure": "a calculated one from the Materials Project"}, "values": {"mean_charges_e": {"Rb": 0.93, "Cr": 2.31, "F": -0.69}, "mean_basin_volumes_Å3": {"Rb": 24.9, "Cr": 6.3, "F": 15.6}}, "ground_state": {"method": "r²SCAN+U", "program": "our DFT code", "energy_above_hull_meV_per_atom": 8, "magnetic_order": "ferromagnetic", "kind_of_order_is_decided_in_this_method": false}, "notes_on_the_results": {"notes": ["The basins leave out 2% of the cell, where the density is under 0.001 electrons per bohr³.", "The remaining notes are on the crystal's structure and ground state.", "The crystal lies 8 meV per atom above another structure of this formula, one from OQMD in space group P-3m1.", "The magnetic order is undecided, since the lowest states are too close to rank with confidence."]}, "run_times": {"this_property": ["Our DFT code, r²SCAN+U single point with Bader charges (9 atoms, 6×6×6 k-mesh, spin-polarised): 19 s on 4 vCPUs (AMD EPYC)."]}}